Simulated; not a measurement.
{"formula": "TaCo6Ga5", "space_group": "Cmmm", "property": "plasma frequency and Fermi velocity", "method": {"name": "r²SCAN", "program": "The DFT code and BoltzTraP2 26.3.1", "known_error": "In our tests on 28 metals, its plasma frequencies missed the measured ones by 13% in the median and were mostly too high, most of all in the magnets Fe and FeSn, at 1.7 and 2.6 times the measured."}, "notes": ["BoltzTraP2 interpolated the bands from 605 irreducible k-points. The sums over the Fermi surface are at 300 K, without spin–orbit coupling. The plasma frequency is Drude's, unscreened. All electrons are taken to have one mean free path λ, which isn't calculated. Correlations that make electrons heavier are left out.", "These are the figures of the magnetic order that is given, and can change much with that order.", "The remaining notes are on the crystal's structure and ground state.", "r²SCAN puts the magnetic metals Cr, Fe and Co too low in energy beside many of their compounds, so one that has been made can seem unstable, most of all where that element is among its competing phases.", "r²SCAN can give a metal moments that are too large, or that the real one lacks, and can choose the wrong order."], "values": {"plasma_frequency_eV": 3.65, "rms_fermi_velocity_1e5_m_per_s": 4.58, "resistivity_times_mean_free_path_1e-16_ohm_m2": 17.6, "lowest_plasma_frequency_eV": 1.8, "highest_plasma_frequency_eV": 4.65, "resistivity_times_mean_free_path_along_best_axis_1e-16_ohm_m2": 10.9, "resistivity_times_mean_free_path_along_worst_axis_1e-16_ohm_m2": 56.8}, "structure": {"cell": {"a": 4.142, "b": 12.447, "c": 5.666}, "sites": [["Ta", "2a", 0, 0, 0], ["Co", "4l", 0, 0.5, 0.2568], ["Co", "8n", 0, 0.1681, 0.252], ["Ga", "2d", 0, 0, 0.5], ["Ga", "4i", 0, 0.3344, 0], ["Ga", "4j", 0, 0.3334, 0.5]], "relaxed_in": "r²SCAN", "starting_structure": "a calculated one from the Alexandria database"}, "ground_state": {"method": "r²SCAN", "program": "dft", "energy_above_hull_meV_per_atom": 22, "magnetic_order": "antiferromagnetic"}, "notes_on_the_results": {"notes": ["The plasma frequency is 4.65 eV along a, 3.89 along b and 1.80 along c, with a root mean square of 3.65. On their own k-mesh, these sums have 0.30 states per eV and atom at the Fermi level.", "The resistivity times λ is 10.9 × 10⁻¹⁶ Ω m² along a, 16.5 along b and 56.8 along c, with a harmonic mean of 17.6."]}, "run_times": {"this_property": ["r²SCAN single point with band energies, 6 runs (12 atoms, 576 k-points, spin-polarised): from 35 s (bands at 99 k-points) to 68 s (bands at 320 k-points) on 16 vCPUs (AMD EPYC), summing to 5.1 min.", "BoltzTraP2, band interpolation and Boltzmann transport, 3 runs (12 atoms, 10 bands): from 6 s (99 irreducible k-points) to 7 s (605 irreducible k-points) on 4 vCPUs (AMD EPYC), summing to 19 s.", "Together these used 83 vCPU-minutes."]}}